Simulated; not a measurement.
{"material": "amorphous La₆₀Al₃₃Sc₇ oxynitride with 43% N", "family": "amorphous high-κ oxides", "design": {"base": "La", "second": "Sc", "second_percent": 7, "third": "Al", "third_percent": 33, "fourth": null, "fourth_percent": 0, "nitrogen": 43}, "nominal_atomic_percent": {"Al": 14.77, "La": 26.85, "N": 23.76, "O": 31.49, "Sc": 3.13}, "method": "One cell of this glass, which learned potentials quenched from the melt and DFT then relaxed. One cell's values scatter about the glass's. Springs kept the hot anions from pairing. So fast a quench leaves more disorder than a real glass has, and the composition may really crystallise or unmix. VASP then calculated the cells in r²SCAN+rVV10 at one k-point, without spin. A cell counts as relaxed if no force is over 0.15 eV/Å. A learned potential proposes how the ions follow a strain or a field, and directions in which it slides are pinned. That can leave one cell's modulus a fifth too high. The moduli are Voigt's averages, an upper bound. Neighbours are counted within 1.32 times the cation's usual distance to its three nearest anions, and their means are over the cations. The mean bond length averages each kind of bond's median. The formation energy is from the elements' crystals and molecules, whose runs had their own cutoff and k-meshes, with no correction. The electrons' responses are plain r²SCAN's. The spectrum is of independent electrons on a finer mesh, with the empty bands raised by HSE06's shift. Tauc's line is fitted where α is 30,000 to 200,000 per cm, and no gap is given where it ends well below the cells' lowest transitions. The index is at 633 nm, from ε∞ in a finite field, with that spectrum's dispersion.", "check_against_measurements": {"summary": "Against measurements on dense films and bulk glasses of oxides and oxynitrides, this method's mean error, and its root-mean-square error in a change, were: density 1% low and 5% (45 cases); Young's modulus 18% low and 21% (29 cases); index 1% high and 3% (34 cases); dielectric constant κ 3% low and 37% (76 cases); Tauc gap 13% low and 23% (31 cases, and 1 with no value). Over amorphous materials of all sorts, they were 1% high and 2% for 50 bond lengths, and 1% high and 13% for 53 coordination numbers. No formation energy or thermal conductivity was compared.", "properties": {"density": {"bar": "met", "least_change_taken_as_resolved": "12%"}, "Young's modulus": {"bar": "missed, with an error in a change of 21% (23% among films), against a bar of 11% and 64% for predicting no change", "least_change_taken_as_resolved": "26%"}, "refractive index": {"bar": "missed, with an error in a change of 4.1% among films, against a bar of 3.5% and 19% for predicting no change", "least_change_taken_as_resolved": "7%"}, "dielectric constant κ": {"bar": "missed, with an error in a change of 37% (45% among films), against a bar of 15% and 90% for predicting no change", "least_change_taken_as_resolved": "57%"}, "Tauc gap": {"bar": "missed, with an error in a change of 23%, against a bar of 9% and 39% for predicting no change", "least_change_taken_as_resolved": "26%"}, "mean bond length": {"bar": "missed, with an error in a change of 2.7% among films, against a bar of 2% and 22% for predicting no change", "least_change_taken_as_resolved": "4%"}, "mean coordination number": {"bar": "missed, with an error in a change of 13% (15% among films), against a bar of 10% and 69% for predicting no change", "least_change_taken_as_resolved": "17%"}}}, "known_limit": "In the comparison with measurements, five of nine films with much La or Zr had a calculated κ of 1.6 to 1.8 times the measured one, though two of LaLuO₃ had a third too little. So a rise in κ that comes from adding either may not be real.", "atoms_in_the_cell": {"Al": 14, "La": 25, "N": 23, "O": 30, "Sc": 4}, "density_g_per_cm3": 5.301, "youngs_modulus_gpa": 106.38, "mean_coordination": 5.326, "mean_bond_length_angstrom": 2.32, "formation_energy_ev_per_atom": -2.619, "bulk_modulus_gpa": 100.682, "shear_modulus_gpa": 40.177, "failures": [], "structure_from_the_learned_potential": {"cubic_cell_side_angstrom": 11.485, "positions_angstrom": {"Al": [[6.544, 5.84, 7.228], [5.858, 10.207, 9.192], [6.363, 11.223, 6.414], [11.303, 7.437, 0.751], [0.45, 1.763, 10.046], [11.299, 10.798, 3.057], [3.562, 9.54, 7.145], [10.765, 9.975, 11.26], [5.196, 8.149, 1.352], [4.515, 4.246, 8.798], [4.48, 11.079, 0.449], [0.799, 4.036, 1.242], [6.489, 1.475, 10.455], [8.055, 4.223, 4.942]], "La": [[9.369, 10.91, 8.741], [9.446, 7.944, 5.575], [1.98, 10.342, 9.992], [8.271, 7.512, 10.268], [5.037, 3.536, 5.312], [0.276, 7.458, 8.514], [5.969, 8.15, 5.071], [2.763, 6.614, 6.259], [10.004, 4.251, 10.657], [10.336, 4.426, 7.032], [4.39, 5.302, 2.492], [1.832, 1.49, 2.588], [8.745, 0.385, 4.611], [6.66, 2.41, 2.135], [3.919, 1.175, 7.941], [0.343, 6.095, 3.746], [2.672, 8.575, 2.945], [3.631, 2.575, 11.374], [0.918, 9.864, 5.814], [9.77, 1.226, 0.853], [4.495, 11.288, 3.858], [8.214, 5.93, 2.312], [4.515, 7.391, 9.702], [8.301, 9.511, 1.895], [7.606, 2.368, 7.755]], "N": [[5.159, 10.399, 7.508], [9.589, 5.286, 4.395], [10.496, 10.473, 1.484], [3.801, 7.164, 0.614], [11.189, 3.021, 8.793], [5.899, 5.501, 8.965], [0.366, 2.533, 0.3], [6.629, 4.379, 3.688], [0.25, 5.624, 0.496], [2.752, 8.23, 8.258], [9.11, 2.635, 5.277], [5.555, 1.035, 0.467], [7.303, 4.294, 6.629], [0.383, 7.557, 5.69], [11.281, 0.008, 10.174], [6.493, 10.57, 4.727], [0.385, 8.544, 10.795], [3.425, 8.994, 5.358], [5.265, 2.644, 9.479], [7.991, 2.603, 10.436], [1.624, 10.806, 3.534], [4.184, 2.098, 3.501], [3.023, 4.912, 9.757]], "O": [[4.665, 9.849, 1.74], [0.613, 3.733, 3.001], [6.501, 8.614, 9.354], [10.889, 1.154, 3.177], [10.444, 9.231, 7.612], [4.462, 10.244, 10.336], [8.064, 5.455, 11.356], [2.18, 1.815, 9.464], [6.923, 0.1, 9.425], [3.561, 3.559, 7.371], [8.062, 0.495, 2.358], [5.165, 7.475, 2.99], [2.589, 4.325, 1.207], [2.369, 10.897, 7.552], [10.379, 10.115, 4.459], [5.064, 6.071, 6.187], [8.044, 0.121, 6.903], [1.0, 5.205, 7.282], [9.947, 5.95, 8.873], [9.552, 7.552, 1.027], [7.52, 7.254, 6.74], [2.698, 6.17, 3.922], [0.639, 7.841, 2.283], [8.087, 7.954, 3.665], [9.071, 9.735, 10.682], [5.502, 4.031, 0.754], [2.824, 0.255, 0.567], [6.795, 8.044, 0.698], [5.734, 1.484, 6.393], [9.101, 3.372, 1.934]], "Sc": [[10.208, 3.149, 3.566], [1.745, 3.818, 8.516], [6.651, 4.277, 10.613], [2.303, 5.902, 11.423]]}}, "structure_relaxed_by_dft": {"cubic_cell_side_angstrom": 11.482, "positions_angstrom": {"Al": [[6.559, 5.853, 7.246], [5.859, 10.22, 9.179], [6.351, 11.212, 6.403], [11.301, 7.418, 0.744], [0.447, 1.76, 10.044], [11.293, 10.787, 3.079], [3.57, 9.531, 7.148], [10.782, 9.97, 11.268], [5.196, 8.156, 1.345], [4.513, 4.259, 8.797], [4.482, 11.08, 0.435], [0.802, 4.032, 1.23], [6.491, 1.493, 10.446], [8.043, 4.234, 4.944]], "La": [[9.374, 10.91, 8.749], [9.448, 7.952, 5.573], [1.979, 10.324, 9.972], [8.282, 7.513, 10.253], [5.031, 3.545, 5.318], [0.285, 7.447, 8.526], [5.971, 8.138, 5.062], [2.76, 6.599, 6.269], [9.989, 4.245, 10.673], [10.309, 4.463, 7.046], [4.397, 5.282, 2.498], [1.821, 1.465, 2.554], [8.731, 0.359, 4.593], [6.637, 2.409, 2.153], [3.928, 1.172, 7.95], [0.343, 6.069, 3.732], [2.67, 8.561, 2.963], [3.629, 2.587, 11.367], [0.939, 9.847, 5.827], [9.765, 1.205, 0.853], [4.498, 11.286, 3.836], [8.166, 5.921, 2.291], [4.545, 7.403, 9.701], [8.3, 9.501, 1.886], [7.625, 2.356, 7.733]], "N": [[5.151, 10.402, 7.504], [9.599, 5.251, 4.397], [10.506, 10.467, 1.497], [3.793, 7.191, 0.603], [11.168, 3.019, 8.796], [5.898, 5.511, 8.968], [0.383, 2.525, 0.294], [6.617, 4.412, 3.701], [0.246, 5.614, 0.479], [2.755, 8.233, 8.265], [9.013, 2.595, 5.223], [5.542, 1.051, 0.451], [7.371, 4.325, 6.662], [0.398, 7.536, 5.684], [11.284, 0.01, 10.196], [6.465, 10.558, 4.712], [0.388, 8.526, 10.796], [3.424, 8.979, 5.364], [5.279, 2.663, 9.467], [7.994, 2.612, 10.445], [1.618, 10.804, 3.551], [4.205, 2.141, 3.482], [3.022, 4.911, 9.772]], "O": [[4.686, 9.856, 1.724], [0.592, 3.726, 2.982], [6.524, 8.638, 9.34], [10.86, 1.139, 3.196], [10.442, 9.224, 7.641], [4.464, 10.256, 10.319], [8.055, 5.459, 11.335], [2.172, 1.816, 9.453], [6.908, 0.127, 9.404], [3.549, 3.575, 7.374], [8.03, 0.481, 2.336], [5.178, 7.47, 2.974], [2.589, 4.331, 1.195], [2.377, 10.895, 7.542], [10.366, 10.088, 4.466], [5.073, 6.077, 6.214], [8.04, 0.077, 6.889], [0.992, 5.221, 7.342], [9.919, 5.963, 8.879], [9.557, 7.528, 1.033], [7.532, 7.266, 6.75], [2.704, 6.149, 3.937], [0.663, 7.814, 2.265], [8.082, 7.945, 3.663], [9.075, 9.751, 10.708], [5.521, 4.057, 0.757], [2.826, 0.246, 0.563], [6.796, 8.027, 0.697], [5.732, 1.474, 6.378], [9.083, 3.373, 1.927]], "Sc": [[10.179, 3.153, 3.564], [1.75, 3.813, 8.522], [6.647, 4.28, 10.599], [2.308, 5.925, 11.423]]}}, "run_times": ["melt and quench on the learned potential PET-MAD-S 1.6 (with VASP's single points, to correct its pressure), 6 runs (96 to 103 atoms): 5,453 to 6,613 s each on 4 vCPUs (AMD EPYC).", "r²SCAN+rVV10 relaxation in VASP, 6 runs (96 to 103 atoms): 786 to 2,583 s each on 16 vCPUs (AMD EPYC, Intel Xeon).", "r²SCAN response to a field in VASP, 4 runs (96 to 103 atoms): 2,902 to 6,145 s each on 16 vCPUs (AMD EPYC).", "r²SCAN+rVV10 force constants in VASP, 4 runs (96 to 103 atoms): 1,264 to 1,486 s each on 16 vCPUs (AMD EPYC, Intel Xeon).", "r²SCAN+rVV10 elastic constants in VASP, 6 runs (96 to 103 atoms): 1,533 to 5,117 s each on 16 vCPUs (AMD EPYC, Intel Xeon).", "HSE06 levels in VASP, 4 runs (96 to 103 atoms): 490 to 674 s each on 16 vCPUs (AMD EPYC).", "r²SCAN optical spectrum in VASP, 4 runs (96 to 103 atoms): 1,104 to 2,170 s each on 16 vCPUs (AMD EPYC)."]}